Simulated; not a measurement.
{"formula": "CaCu10In", "space_group": "Pmmm", "property": "relaxed structure and formation energy", "method": {"name": "r²SCAN", "program": "dft", "known_error": "On alloys and other crystals with few anions or none in our tests, it missed measured formation enthalpies by 0.05 eV per atom and volumes by 1.5% on average. Its competing phases and elements may have used any of our builds. Put on one zero, their energies agreed within 0.13 meV per atom in nine of ten, but about one magnetic run in fifty ended in another state."}, "notes": ["A learned potential took the relaxation's first steps, and DFT finished it. No distortion of lower symmetry was looked for, except any that an order of spins or orbitals brings, so the crystal may be unstable against one.", "The hull is built from a list of measured and predicted phases of these elements, in the same method. Most of those were relaxed by a learned potential and then loosely by DFT, which in a few left the potential's cell as it was.", "In our tests the cohesive energies of 22 transition metals missed by 0.4 eV per atom on average, and a compound carries its elements' errors in proportion.", "The states at the Fermi level are averaged over about 0.1 eV.", "A label such as Cu1 counts that element's sites, in the structure's order.", "The formation energy is relative to fcc Ca, fcc Cu and tetragonal In.", "Our list of phases has no other structure of this formula, so none was compared."], "values": {"formation_energy_eV_per_atom": -0.033, "energy_above_hull_meV_per_atom": 70, "cohesive_energy_eV_per_atom": 3.65, "band_gap_eV": 0.0, "states_at_fermi_level_per_eV_per_atom": 0.35, "unenhanced_sommerfeld_coefficient_mJ_per_K2_per_mol_of_atoms": 0.83, "density_g_per_cm3": 7.67, "volume_Å3_per_atom": 14.27, "magnetic_order": "none", "dimensions_of_bonding": 3, "is_polar": false, "nearest_neighbours_Å": {"Cu–Cu": 2.43, "Cu–In": 2.74, "Ca–Cu": 2.91}, "neighbours": {"Ca": "18 Cu at 2.91 to 3.21 Å", "Cu1": "8 Cu (4 at 2.43 and 4 at 2.46 Å) and 4 In at 3.19 Å [distorted icosahedron]", "Cu2": "8 Cu (4 at 2.49 and 4 at 2.55 Å) and 4 Ca at 3.19 Å [distorted icosahedron]", "Cu3": "9 Cu at 2.43 to 2.83 Å, 2 In at 2.80 Å and 1 Ca at 2.94 Å", "Cu4": "9 Cu at 2.45 to 3.09 Å, 1 In at 2.74 Å and 2 Ca at 2.91 Å", "Cu5": "8 Cu at 2.45 to 2.50 Å, 2 In at 3.19 Å and 2 Ca at 3.21 Å [distorted icosahedron]", "In": "18 Cu (2 at 2.74, 4 at 2.80 and 12 at 3.19 Å)"}, "lowest_mixture_of_other_formulas": [{"formula": "Cu", "share_of_atoms": 0.625}, {"formula": "CaCu5", "space_group": "P6/mmm", "share_of_atoms": 0.25, "formation_energy_eV_per_atom": -0.115, "structure_is_from": "the Materials Project"}, {"formula": "CaIn2", "space_group": "P6_3/mmc", "share_of_atoms": 0.125, "formation_energy_eV_per_atom": -0.594, "structure_is_from": "the Materials Project"}], "energy_above_that_mixture_meV_per_atom": 70}, "structure": {"cell": {"a": 4.055, "b": 4.923, "c": 8.576}, "sites": [["Ca", "1a", 0, 0, 0], ["Cu", "1d", 0.5, 0, 0.5], ["Cu", "1f", 0.5, 0.5, 0], ["Cu", "2q", 0, 0, 0.3432], ["Cu", "2r", 0, 0.5, 0.1802], ["Cu", "4v", 0.5, 0.2497, 0.2522], ["In", "1g", 0, 0.5, 0.5]], "relaxed_in": "r²SCAN", "before_relaxation": {"source": "a calculated one from the Alexandria database", "space_group": "Pmmm", "cell": {"a": 4.077, "b": 5.013, "c": 8.721}, "sites": [["Ca", "1a", 0, 0, 0], ["Cu", "1d", 0.5, 0, 0.5], ["Cu", "1f", 0.5, 0.5, 0], ["Cu", "2q", 0, 0, 0.3426], ["Cu", "2r", 0, 0.5, 0.1796], ["Cu", "4v", 0.5, 0.2496, 0.2514], ["In", "1g", 0, 0.5, 0.5]]}}, "notes_on_the_results": {"notes": ["No lower state came from starting with parallel spins."]}, "run_times": {"relaxation_and_ground_state": ["The learned potential PET-MAD, first guess at the structure, which DFT may not use (12 atoms): 16 s on 4 vCPUs (Intel Xeon).", "r²SCAN single point, 5 runs (12 atoms): from 22 s (180 k-points, light settings) to 56 s (504 k-points) on 4 vCPUs (Intel Xeon), summing to 3.1 min.", "r²SCAN relaxation (12 atoms, 252 k-points, 4 steps): 17 s on 16 vCPUs (Intel Xeon).", "r²SCAN single point with band energies (12 atoms, 252 k-points, bands at 236 k-points): 32 s on 16 vCPUs (Intel Xeon).", "Together these used 26 vCPU-minutes."]}}